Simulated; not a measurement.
{"formula": "La2PtAu3Ga4", "space_group": "P-4m2", "property": "relaxed structure and formation energy", "method": {"name": "r²SCAN", "program": "our DFT code", "known_error": "On alloys and other crystals with few anions or none in our tests, it missed measured formation enthalpies by 0.05 eV per atom and volumes by 1.5% on average. Its competing phases and elements may have used any of our builds. Put on one zero, their energies agreed within 0.13 meV per atom in nine of ten, but about one magnetic run in fifty ended in another state."}, "notes": ["A learned potential took the relaxation's first steps, and DFT finished it. No distortion of lower symmetry was looked for, except any that an order of spins or orbitals brings, so the crystal may be unstable against one.", "The values with spin–orbit coupling rest on a further run, with no atom moved. All the others leave it out. In our tests on six compounds, our DFT code and VASP differed by 0.01 eV per atom on average in the coupling's effect on the formation energy.", "The hull is built from a list of measured and predicted phases of these elements, in the same method. Most of those were relaxed by a learned potential and then loosely by DFT, which in a few left the potential's cell as it was.", "In our tests the cohesive energies of 22 transition metals missed by 0.4 eV per atom on average, and a compound carries its elements' errors in proportion.", "The states at the Fermi level are averaged over about 0.1 eV.", "A label such as Au1 counts that element's sites, in the structure's order.", "The formation energy is relative to double hcp La, fcc Pt, fcc Au and α-Ga.", "Our list of phases has no other structure of this formula, so none was compared."], "structure": {"cell": {"a": 4.443, "c": 10.387}, "sites": [["La", "2g", 0, 0.5, 0.2492], ["Pt", "1a", 0, 0, 0], ["Au", "1b", 0.5, 0.5, 0], ["Au", "2g", 0, 0.5, 0.6317], ["Ga", "1c", 0.5, 0.5, 0.5], ["Ga", "1d", 0, 0, 0.5], ["Ga", "2g", 0, 0.5, 0.8761]], "relaxed_in": "r²SCAN", "before_relaxation": {"source": "a calculated one from the Alexandria database", "space_group": "P-4m2", "cell": {"a": 4.495, "c": 10.405}, "sites": [["La", "2g", 0, 0.5, 0.247], ["Pt", "1a", 0, 0, 0], ["Au", "1b", 0.5, 0.5, 0], ["Au", "2g", 0, 0.5, 0.6334], ["Ga", "1c", 0.5, 0.5, 0.5], ["Ga", "1d", 0, 0, 0.5], ["Ga", "2g", 0, 0.5, 0.8772]]}}, "values": {"formation_energy_eV_per_atom": -0.822, "energy_above_hull_meV_per_atom": 27, "cohesive_energy_eV_per_atom": 4.34, "band_gap_eV": 0.0, "states_at_fermi_level_per_eV_per_atom": 0.49, "unenhanced_sommerfeld_coefficient_mJ_per_K2_per_mol_of_atoms": 1.15, "density_g_per_cm3": 10.87, "volume_Å3_per_atom": 20.51, "magnetic_order": "none", "formation_energy_with_spin_orbit_eV_per_atom": -0.837, "band_gap_with_spin_orbit_eV": 0.0, "states_at_fermi_level_with_spin_orbit_per_eV_per_atom": 0.48, "dimensions_of_bonding": 3, "is_polar": false, "nearest_neighbours_Å": {"Au–Ga": 2.54, "Pt–Ga": 2.57, "La–Au": 3.38}, "neighbours": {"La": "6 Au (4 at 3.38 and 2 at 3.41 Å), 8 Ga (4 at 3.40 and 4 at 3.42 Å) and 2 Pt at 3.41 Å", "Pt": "4 Ga at 2.57 Å, 4 Au at 3.14 Å and 4 La at 3.41 Å [distorted cuboctahedron]", "Au1": "4 Ga at 2.57 Å, 4 Pt at 3.14 Å and 4 La at 3.41 Å [distorted cuboctahedron]", "Au2": "5 Ga (1 at 2.54 and 4 at 2.61 Å) and 4 La at 3.38 Å", "Ga1 and Ga2": "4 Au at 2.61 Å, 4 Ga at 3.14 Å and 4 La at 3.42 Å", "Ga3": "3 Au (1 at 2.54 and 2 at 2.57 Å), 2 Pt at 2.57 Å and 4 La at 3.40 Å"}, "lowest_mixture_of_other_formulas": [{"formula": "LaAu2Ga2", "space_group": "P4/nmm", "share_of_atoms": 0.5, "formation_energy_eV_per_atom": -0.76, "structure_is_from": "Alexandria"}, {"formula": "LaPtAuGa2", "space_group": "P4/nmm", "share_of_atoms": 0.5, "formation_energy_eV_per_atom": -0.938, "structure_is_from": "OQMD"}], "energy_above_that_mixture_meV_per_atom": 27}, "notes_on_the_results": {"notes": ["No lower state came from starting with parallel or opposed spins."]}, "run_times": {"relaxation_and_ground_state": ["The learned potential PET-MAD, first guess at the structure, which DFT may not use (10 atoms): 14 s on 4 vCPUs (AMD EPYC).", "Our DFT code, r²SCAN single point, 8 runs (10 atoms): from 15 s (192 k-points, light settings) to 40 s (192 k-points, spin-polarised, light settings) on 4 vCPUs (AMD EPYC), summing to 3.0 min.", "Our DFT code, r²SCAN single point, 4 runs (20 atoms, spin-polarised, light settings): from 19 s (98 k-points) to 38 s (96 k-points) on 16 vCPUs (AMD EPYC), summing to 1.8 min.", "Our DFT code, r²SCAN relaxation, 2 runs (10 atoms, 5 steps): 13 s (196 k-points) and 18 s (432 k-points) on 16 vCPUs (AMD EPYC).", "Our DFT code, r²SCAN single point with band energies (10 atoms, 256 k-points, bands at 121 k-points): 15 s on 16 vCPUs (AMD EPYC).", "Our DFT code, r²SCAN single point with density of states (10 atoms, 147 k-points, 1,176-point k-mesh for the density of states): 12 s on 16 vCPUs (AMD EPYC).", "Our DFT code, r²SCAN+SOC single point with density of states (10 atoms, 147 k-points, 1,176-point k-mesh for the density of states): 42 s on 16 vCPUs (AMD EPYC).", "Together these used 68 vCPU-minutes."]}}